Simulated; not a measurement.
{"formula": "Mg2Ag2Sn", "space_group": "P4/mbm", "property": "Mössbauer parameters", "of": {"nucleus": "119Sn"}, "method": {"name": "r²SCAN", "program": "dft", "known_error": "In our tests its isomer shifts missed 27 measured ones by 0.12 mm/s on average, and its splittings were typically a quarter off, and too large for tin(II)."}, "notes": ["The parameters are for atoms at rest. Velocities are for the γ ray of 23.87 keV. The splitting has the sign of eQVzz, for the excited level's tabulated quadrupole moment Q of −132 mb (Stone, IAEA, INDC(NDS)-0833, 2021).", "The isomer shift is against CaSnO₃ or SnO₂, from the density at the nucleus by a straight line that is fitted to the measured shifts of 27 sites. How well it ranks similar crystals hasn't been tested.", "Spin–orbit coupling is left out, which can move the gradients at and beside Sn. In our tests it moved some heavy elements' by next to nothing, and Bi's in Bi₂Se₃ by over half."], "structure": {"cell": {"a": 7.802, "c": 3.28}, "sites": [["Mg", "4g", 0.1661, 0.6661, 0], ["Ag", "4h", 0.3705, 0.8705, 0.5], ["Sn", "2b", 0, 0, 0.5]], "relaxed_in": "r²SCAN", "starting_structure": "a calculated one from the Alexandria database"}, "values": {"sites": {"Sn": {"isomer_shift_mm_per_s": 2.36, "quadrupole_splitting_mm_per_s": -0.39, "Vzz_1e21_V_per_m2": 4.75, "asymmetry": 0, "Vzz_axis": "along c (towards a neighbouring Sn)"}}}, "ground_state": {"method": "r²SCAN", "program": "dft", "energy_above_hull_meV_per_atom": 77, "magnetic_order": "none"}, "notes_on_the_results": {"notes": ["At Sn, a coarser mesh of k-points changes the quadrupole splitting by 0.03 mm/s.", "By Löwdin's projections, Sn's valence shell holds 1.76 s and 3.41 p electrons, of which the p orbital along the axis of Vzz holds 0.95 electrons, and the two across it 1.23 each on average. These counts move charge from anions to cations, so they compare only between sites with like neighbours, and to about 0.03 electron. In our tests such counts followed large changes of a gradient, but not always those of about 10%. In a few test crystals an s electron was worth about +3.6 mm/s of shift, and a p electron −0.4."]}, "run_times": {"this_property": ["r²SCAN single point with electric field gradients, 2 runs (10 atoms): 12 s (980 k-points) and 15 s (2,106 k-points) on 16 vCPUs (AMD EPYC).", "r²SCAN single point (10 atoms, 450 k-points): 22 s on 4 vCPUs (AMD EPYC).", "Together these used 8.7 vCPU-minutes."]}}